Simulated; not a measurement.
{"formula": "CaAg5Ga7", "space_group": "Imm2", "property": "plasma frequency and Fermi velocity", "method": {"name": "r²SCAN", "program": "The DFT code and BoltzTraP2 26.3.1", "known_error": "In our tests on 28 metals, its plasma frequencies missed the measured ones by 13% in the median and were mostly too high, most of all in the magnets Fe and FeSn, at 1.7 and 2.6 times the measured."}, "notes": ["BoltzTraP2 interpolated the bands from 1106 irreducible k-points. The sums over the Fermi surface are at 300 K, without spin–orbit coupling. The plasma frequency is Drude's, unscreened. All electrons are taken to have one mean free path λ, which isn't calculated. Correlations that make electrons heavier are left out."], "structure": {"cell": {"a": 5.623, "b": 9.308, "c": 9.035}, "sites": [["Ca", "2a", 0, 0, 0], ["Ag", "2b", 0, 0.5, 0.2877], ["Ag", "8e", 0.249, 0.2559, 0.7457], ["Ga", "2a", 0, 0, 0.3585], ["Ga", "2a", 0, 0, 0.6463], ["Ga", "2b", 0, 0.5, 0.728], ["Ga", "4d", 0, 0.2898, 0.4942], ["Ga", "4d", 0, 0.3552, 0.0046]], "relaxed_in": "r²SCAN", "starting_structure": "a calculated one from the Alexandria database"}, "values": {"plasma_frequency_eV": 4.67, "rms_fermi_velocity_1e5_m_per_s": 7.44, "resistivity_times_mean_free_path_1e-16_ohm_m2": 17.8, "lowest_plasma_frequency_eV": 4.6, "highest_plasma_frequency_eV": 4.8, "resistivity_times_mean_free_path_along_best_axis_1e-16_ohm_m2": 17.4, "resistivity_times_mean_free_path_along_worst_axis_1e-16_ohm_m2": 18.6}, "ground_state": {"method": "r²SCAN", "program": "dft", "energy_above_hull_meV_per_atom": 72, "magnetic_order": "none"}, "notes_on_the_results": {"notes": ["The plasma frequency is 4.80 eV along a, 4.62 along b and 4.60 along c, with a root mean square of 4.67. On their own k-mesh, these sums have 0.27 states per eV and atom at the Fermi level.", "The resistivity times λ is 17.4 × 10⁻¹⁶ Ω m² along a, 17.6 along b and 18.6 along c, with a harmonic mean of 17.8."]}, "run_times": {"this_property": ["r²SCAN single point with band energies, 7 runs (13 atoms, 180 k-points): from 21 s (bands at 59 k-points) to 1.7 min (bands at 1,106 k-points) on 16 vCPUs (Intel Xeon), summing to 7.2 min.", "BoltzTraP2, band interpolation and Boltzmann transport, 4 runs (13 atoms): from 4 s (4 bands, 59 irreducible k-points) to 8 s (5 bands, 1,106 irreducible k-points) on 4 vCPUs (AMD EPYC), summing to 22 s.", "Together these used 1.9 vCPU-hours."]}}